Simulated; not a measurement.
{"formula": "LiErSe2", "space_group": "R-3m", "property": "shifts of the vibrations at Γ with pressure", "method": {"name": "harmonic modes at Γ, from force constants by perturbation theory in r²SCAN, in cells with 2% less and more volume, with the shape and atoms relaxed", "program": "Our DFT code, with our own scripts for the modes and their slopes", "known_error": "In our tests on 14 insulators without moments, half of 62 measured slopes, all under 10 cm⁻¹ per GPa, were met within 0.4, and nine in ten within 1.1."}, "notes": ["A Grüneisen parameter is −d ln ν/d ln V, and a slope is that times the frequency over the bulk modulus, both at zero pressure and 0 K.", "In our tests, two codes' Grüneisen parameters differed by up to 0.15 for lines above 170 cm⁻¹, and mostly by up to 0.4 for those from 90 to 150, and none under 90 was compared. For a line near 90 cm⁻¹ that pressure softens fast, they were −5.9 and −4.4.", "Polar modes are taken at their transverse frequencies.", "Our tests of these vibrations against measurement had no crystal with a partly filled 4f shell in the core.", "The remaining notes are on the crystal's structure and ground state.", "Er is calculated as trivalent, with its 4f electrons held in the core, so their moment and levels are left out. Its PAW file is pslibrary's, regenerated with an added f projector that was set by agreement with VASP.", "The gap in r²SCAN is usually too narrow, but the 4f levels that are left out, above all Pr's and Tb's, can really lie inside a wide gap, and make the real one narrower still."], "caution": "The crystal's structure or ground state is in some doubt; see the notes after the results.", "values": {"highest_mode_slope_cm-1_per_GPa": 9.2, "highest_mode_gruneisen_parameter": 1.63, "least_gruneisen_parameter_of_modes_from_50_cm-1": 0.96, "modes": [{"frequency_cm-1": 119, "symmetry": "Eu", "allowed_in": "infrared", "gruneisen_parameter": 1.4, "slope_cm-1_per_GPa": 3.8, "kinetic_energy_and_motion": "Er 47%, Se 39%; stretches Er–Se"}, {"frequency_cm-1": 132, "symmetry": "Eg", "allowed_in": "Raman", "gruneisen_parameter": 1.2, "slope_cm-1_per_GPa": 3.4, "kinetic_energy_and_motion": "Se 100%"}, {"frequency_cm-1": 148, "symmetry": "A2u", "allowed_in": "infrared", "gruneisen_parameter": 2.6, "slope_cm-1_per_GPa": 8.5, "kinetic_energy_and_motion": "Se 47%, Er 33%, Li 20%; stretches Er–Se"}, {"frequency_cm-1": 155, "symmetry": "Eu", "allowed_in": "infrared", "gruneisen_parameter": 5.2, "slope_cm-1_per_GPa": 17.8, "kinetic_energy_and_motion": "Li 84%"}, {"frequency_cm-1": 174, "symmetry": "A1g", "allowed_in": "Raman", "gruneisen_parameter": 0.96, "slope_cm-1_per_GPa": 3.7, "kinetic_energy_and_motion": "Se 100%"}, {"frequency_cm-1": 252, "symmetry": "A2u", "allowed_in": "infrared", "gruneisen_parameter": 1.63, "slope_cm-1_per_GPa": 9.2, "kinetic_energy_and_motion": "Li 77%, Er 17%"}], "bulk_modulus_GPa": 45, "percent_change_of_axes_for_1_percent_of_volume": {"a": 0.26, "c": 0.47}}, "structure": {"cell": {"a": 4.019, "c": 19.422}, "sites": [["Li", "3a", 0, 0, 0], ["Er", "3b", 0, 0, 0.5], ["Se", "6c", 0, 0, 0.2498]], "relaxed_in": "r²SCAN", "starting_structure": "a calculated one from the Materials Project"}, "ground_state": {"method": "r²SCAN", "program": "our DFT code", "energy_above_hull_meV_per_atom": 0, "magnetic_order_without_4f_moments": "none"}, "notes_on_the_results": {"notes": ["A separate calculation of its harmonic spectrum, by frozen waves, found no imaginary mode at its own wavevectors.", "The remaining notes are on the crystal's structure and ground state.", "Learned potentials relaxed some other structures of this formula and put them higher, and DFT didn't calculate them, so one may still be lower."]}, "run_times": {"this_property": ["Our DFT code, r²SCAN relaxation in a fixed cell, 5 runs (4 atoms, 500 k-points): from 8 s (1 step) to 15 s (3 steps) on 4 vCPUs (AMD EPYC), summing to 57 s.", "Our DFT code, r²SCAN DFPT Γ-point phonons with their ground state, 3 runs (4 atoms, 108 k-points): 46 to 53 s each on 4 vCPUs (Intel Xeon), summing to 2.5 min.", "Together these used 14 vCPU-minutes."]}}